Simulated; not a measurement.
{"formula": "BaZrF6", "space_group": "R-3m", "property": "orbital make-up of the electronic states", "method": {"name": "r²SCAN, with Löwdin's projections of the states", "program": "our DFT code", "known_error": "In our tests on 61 crystals, our DFT code and VASP agreed within 0.05 eV on a centre and 1 point on a share nine times in ten, but another choice of orbitals often changes a share by 10 to 60% of itself, and typically moves a centre by 0.1 eV, or by 0.3 for an early metal's d and 0.7 for a metal's p."}, "notes": ["Our DFT code projects the states on free atoms' orbitals, made orthogonal by Löwdin's method, and our own script averages over energy, so counts and shares are approximate.", "A shell's centre is the mean energy of the middle 80% of its filled states, over all its element's atoms, and its marks are the means around their 10% and 90% points. Its count includes its share of the bonds, so a formally empty shell has one too.", "What a shell has below the lowest energy that is counted, as in the 2s bands of N, O and F, is left out, so its count can be short.", "Energies are from the valence-band top, and states are counted down to −12 eV, or −17 for Ba 5p. A shell may have gaps between its marks, so its centre is a mean and needn't be a level. Weight in a distant band can pull a mark far out, and the centre too.", "The shares of the highest filled and the lowest empty state are means over any states that are degenerate with them. Those within 0.3 eV can differ, since a flatter band nearby can outweigh that state.", "The rest of the states lies in shells that aren't named, such as most elements' outer s, or in no orbital, as between the atoms. Most metals' empty p shells aren't projected on, so their neighbours' counts and shares take in part of that weight.", "The empty d shell of Ba is projected on for the shares, and not for the counts.", "The d shell of Ba is wide enough to take in part of the neighbours' states, so its weight in the filled states can be too high.", "These states are calculated without spin–orbit coupling, which would split Ba 5p.", "The remaining notes are on the crystal's structure and ground state.", "The gap of a halide in r²SCAN is typically 25 to 35% too narrow, by our tests."], "values": {"filled_shells": {"Ba 5p": {"electrons_per_atom": 6.0, "centre_eV": -8.47, "lower_mark_eV": -8.6, "upper_mark_eV": -7.7}, "Zr 4d": {"electrons_per_atom": 1.5, "centre_eV": -2.48, "lower_mark_eV": -3.0, "upper_mark_eV": -1.7}, "F 2p": {"electrons_per_atom": 5.6, "centre_eV": -1.41, "lower_mark_eV": -2.7, "upper_mark_eV": -0.5}}, "shares_within_0.3_eV_of_the_valence_band_top_percent": {"F 2p": 99}, "shares_within_0.3_eV_of_the_conduction_band_bottom_percent": {"Zr 4d": 81, "F 2p": 14, "Ba 5d": 1, "the rest": 3}, "shares_of_the_highest_filled_state_percent": {"F 2p": 100}, "shares_of_the_lowest_empty_state_percent": {"Zr 4d": 82, "F 2p": 11, "Ba 5d": 6, "the rest": 2}}, "structure": {"cell": {"a": 7.546, "c": 7.553}, "sites": [["Ba", "3a", 0, 0, 0], ["Zr", "3b", 0, 0, 0.5], ["F", "18h", 0.1207, 0.8793, 0.6655]], "relaxed_in": "r²SCAN", "starting_structure": "a calculated one from the Alexandria database"}, "ground_state": {"method": "r²SCAN", "program": "our DFT code", "energy_above_hull_meV_per_atom": 45, "magnetic_order": "none"}, "notes_on_the_results": {"notes": ["The highest energy at which Ba 5p holds most of the states is −8.34 eV, and the next band begins 5.15 eV above that.", "The remaining notes are on the crystal's structure and ground state.", "The crystal lies 45 meV per atom above another structure of this formula, a measured one (COD 2106543) in space group P2_1/c."]}, "run_times": {"this_property": ["Our DFT code, r²SCAN single point with density of states, 2 runs (8 atoms, 5×5×5 k-mesh, 11×11×11 k-mesh for the density of states): 6 to 7 s each on 16 vCPUs (AMD EPYC).", "Of these, the runs added for the analysis of the shells (methods run: r²SCAN) used 1.9 vCPU-minutes.", "Of these, the runs added for the analysis of the band edges (methods run: r²SCAN) used 96 vCPU-seconds.", "A calculation may also rest on runs that weren't added for it."]}}